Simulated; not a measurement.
{"formula": "Ti6VAl3", "space_group": "P2_1/m", "property": "altermagnetism and spin splitting", "method": {"name": "r²SCAN", "program": "dft", "known_error": "Its classing of a given order agreed with a second analysis for all 137 antiferromagnets in our tests, so it is as sure as the calculated order and structure."}, "notes": ["The remaining notes are on the crystal's structure and ground state.", "r²SCAN can give a metal moments that are too large, or that the real one lacks, and can choose the wrong order."], "values": {"is_altermagnet": false, "largest_spin_moment_within_a_sphere_μB": 1.87}, "structure": {"cell": {"a": 7.721, "b": 4.604, "c": 9.889, "beta": 111.19}, "sites": [["Ti", "2e", 0.0435, 0.25, 0.4254], ["Ti", "2e", 0.2528, 0.25, 0.0213], ["Ti", "2e", 0.3545, 0.25, 0.3256], ["Ti", "2e", 0.423, 0.25, 0.6211], ["Ti", "2e", 0.6493, 0.25, 0.2206], ["Ti", "2e", 0.8432, 0.25, 0.8291], ["V", "2e", 0.5448, 0.25, 0.9109], ["Al", "2e", 0.1326, 0.25, 0.7257], ["Al", "2e", 0.735, 0.25, 0.5305], ["Al", "2e", 0.9449, 0.25, 0.125]], "relaxed_in": "r²SCAN", "starting_structure": "a calculated one from the Alexandria database"}, "ground_state": {"method": "r²SCAN", "program": "dft", "energy_above_hull_meV_per_atom": 37, "magnetic_order": "antiferromagnetic"}, "notes_on_the_results": {"notes": ["In the calculated order, spins are opposed in all of the V–V pairs at 3.13 Å. The real crystal's pattern can be another.", "It isn't an altermagnet, since a translation takes one spin's atoms to the other's, which makes the two spins' bands the same at every k-point. None of the orders that were searched is one."]}}